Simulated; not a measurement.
{"formula": "Cu2ZnSnSe3S", "space_group": "P1", "property": "Bader charges", "method": {"name": "r²SCAN, with Bader's analysis of the density", "program": "our DFT code", "known_error": "In our tests on over 100 crystals, our DFT code's and VASP's mean charges of an element differed by 0.01 e in the median, and by about 0.3 e at most, in perchlorates, where our DFT code's match a calculation with all the electrons."}, "notes": ["A Bader charge is not an oxidation state: in a salt it's usually smaller, and in an alloy it also counts how the atoms share the space.", "Our own script averages the atoms' charges, and gives any maximum of the density on a bond between two like atoms of a non-metal or metalloid to those atoms.", "The values leave out spin–orbit coupling.", "The remaining notes are on the crystal's structure and ground state.", "The ground state's two gaps alone don't show whether spin–orbit coupling has inverted the bands.", "r²SCAN puts Cu's and Ag's filled d levels too high, so such a compound's gap is typically 0.6 to 1.1 eV too narrow, and can close."], "structure": {"cell": {"a": 5.624, "b": 5.628, "c": 6.874, "alpha": 114.06, "beta": 113.92, "gamma": 90.15}, "sites": [["Cu", "1a", 0, 0, 0], ["Cu", "1a", 0.2948, 0.7635, 0.5278], ["Zn", "1a", 0.5274, 0.4821, 0.0081], ["Sn", "1a", 0.7695, 0.2396, 0.5152], ["Se", "1a", 0.1619, 0.6408, 0.775], ["Se", "1a", 0.3737, 0.3729, 0.254], ["Se", "1a", 0.9129, 0.8533, 0.2542], ["S", "1a", 0.6445, 0.1124, 0.771]], "relaxed_in": "r²SCAN", "starting_structure": "a calculated one from the Materials Project"}, "values": {"mean_charges_e": {"Cu": 0.45, "Zn": 0.84, "Sn": 1.29, "Se": -0.72, "S": -0.88}, "mean_basin_volumes_Å3": {"Cu": 15.0, "Zn": 14.4, "Sn": 21.0, "Se": 29.1, "S": 25.3}}, "ground_state": {"method": "r²SCAN", "program": "our DFT code", "energy_above_hull_meV_per_atom": 16, "magnetic_order": "none"}, "run_times": {"this_property": ["Our DFT code, r²SCAN single point with Bader charges (8 atoms, 294 k-points): 40 s on 16 vCPUs (Intel Xeon)."]}}